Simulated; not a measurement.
{"formula": "ScCoRhSn", "space_group": "F-43m", "property": "magnetic moments under pressure", "method": {"name": "r²SCAN, from cells of slightly less and more volume with the shape and atoms relaxed, at 0 K", "program": "dft", "known_error": "In our tests of r²SCAN on three strongly magnetic metals, the net moment's fall with pressure was within 12% of the measured one in two of them, but three times too small in YFe₂, and in 29 crystals whose d ln m/d ln V was 1 or more, another meta-GGA found no magnetic order in half, and typically differed by a factor of two in the rest."}, "notes": ["The values leave out spin–orbit coupling.", "The remaining notes are on the crystal's structure and ground state.", "r²SCAN puts the magnetic metals Cr, Fe and Co too low in energy beside many of their compounds, so one that has been made can seem unstable, most of all where that element is among its competing phases.", "r²SCAN can give a metal moments that are too large, or that the real one lacks, and can choose the wrong order."], "caution": "The crystal's structure or ground state is in some doubt; see the notes after the results.", "structure": {"cell": {"a": 6.336}, "sites": [["Sc", "4a", 0, 0, 0], ["Co", "4c", 0.25, 0.25, 0.25], ["Rh", "4d", 0.75, 0.75, 0.75], ["Sn", "4b", 0.5, 0.5, 0.5]], "relaxed_in": "r²SCAN", "starting_structure": "a calculated one from the Open Quantum Materials Database"}, "values": {"log_moment_slope_with_log_volume": 0.96, "hydrostatic_bulk_modulus_GPa": 147}, "ground_state": {"method": "r²SCAN", "program": "dft", "energy_above_hull_meV_per_atom": 15, "magnetic_order": "antiferromagnetic"}, "notes_on_the_results": {"notes": ["With 2% less and more volume (steps of 0.02 in ln V), and the shape and atoms relaxed, in the same magnetic order, the pressure changes by +3.07 and −2.80 GPa, which is a bulk modulus of 147 GPa.", "The integral of the spin density's size, which is 0.50 μB per atom, changes by −1.95% when squeezed and by +1.89% when stretched, so d ln m/d ln V is 0.96.", "The remaining notes are on the crystal's structure and ground state.", "In its magnetic order, a distortion strains the crystal by up to 0.2%, which is averaged out in the structure that is given."]}, "run_times": {"this_property": ["r²SCAN relaxation in a fixed cell, 5 runs (8 atoms, 720 k-points, spin-polarised, 1 step): 18 to 25 s each on 16 vCPUs (AMD EPYC), summing to 1.8 min."]}}